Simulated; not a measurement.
{"formula": "C13H9N5O2", "space_group": "P-1", "property": "spin–orbit splittings at the band edges", "method": {"name": "r²SCAN with spin–orbit coupling", "program": "dft", "known_error": "In our tests on 11 semiconductors with no atom heavier than tellurium, r²SCAN's split-off energies were typically 5% under the measured ones (in Carrier and Wei, arXiv:cond-mat/0403409), while its gaps are usually too narrow, and its spin splittings have had only one test against measurement (Sakano et al., arXiv:1205.3005)."}, "notes": ["The bands, and so the gap, were made self-consistent with spin–orbit coupling, with no atom moved.", "The crystal has an inversion, which with time reversal keeps every level twofold, so no band's spins are split.", "Coordinates of k are in the reciprocal axes of the conventional cell.", "The remaining notes are on the crystal's structure and ground state.", "In a crystal of molecules, the gap in r²SCAN+rVV10 was typically 35 to 45% narrower than by G₀W₀ in our tests."], "values": {"r²SCAN_gap_without_the_coupling_eV": 2.21, "r²SCAN_gap_with_the_coupling_eV": 2.21, "valence_top_at": "near k = (0.25, 0.08, 0.33)", "conduction_bottom_at": "zone-boundary point k = (0, 0.5, 0)", "valence_spin_splitting_meV": 0, "valence_spin_splitting_coefficient_α_eV_Å": 0, "conduction_spin_splitting_meV": 0, "conduction_spin_splitting_coefficient_α_eV_Å": 0}, "structure": {"cell": {"a": 6.396, "b": 6.308, "c": 13.974, "alpha": 96.93, "beta": 91.27, "gamma": 98.9}, "sites": [["C", "2i", 0.0169, 0.2052, 0.4154], ["C", "2i", 0.0282, 0.2412, 0.2474], ["C", "2i", 0.1246, 0.1959, 0.3306], ["C", "2i", 0.173, 0.7019, 0.7537], ["C", "2i", 0.1853, 0.7387, 0.5849], ["C", "2i", 0.2245, 0.7287, 0.4074], ["C", "2i", 0.235, 0.724, 0.1055], ["C", "2i", 0.2797, 0.6897, 0.6688], ["C", "2i", 0.3872, 0.223, 0.8928], ["C", "2i", 0.388, 0.2259, 0.7937], ["C", "2i", 0.4036, 0.7458, 0.354], ["C", "2i", 0.4173, 0.7477, 0.2502], ["C", "2i", 0.4208, 0.7508, 0.0554], ["H", "2i", 0.0913, 0.1689, 0.4805], ["H", "2i", 0.059, 0.7099, 0.3864], ["H", "2i", 0.0826, 0.702, 0.067], ["H", "2i", 0.2436, 0.6653, 0.8195], ["H", "2i", 0.2401, 0.1993, 0.93], ["H", "2i", 0.2801, 0.1499, 0.3292], ["H", "2i", 0.2417, 0.2071, 0.7506], ["H", "2i", 0.4341, 0.6412, 0.6674], ["H", "2i", 0.4161, 0.7529, 0.9781], ["O", "2i", 0.0403, 0.2155, 0.0822], ["O", "2i", 0.3351, 0.2351, 0.1649], ["N", "2i", 0.1428, 0.2298, 0.1587], ["N", "2i", 0.2306, 0.7237, 0.2007], ["N", "2i", 0.2978, 0.7354, 0.4993], ["N", "2i", 0.4247, 0.2377, 0.5839], ["N", "2i", 0.4877, 0.2441, 0.4966]], "relaxed_in": "r²SCAN+rVV10", "starting_structure": "a measured one from the Crystallography Open Database"}, "ground_state": {"method": "r²SCAN+rVV10", "program": "dft", "energy_above_hull_meV_per_atom": 373, "magnetic_order": "none"}, "notes_on_the_results": {"notes": ["Without the coupling, neither edge is a threefold level that lies clear of the other bands, so no split-off energy is given.", "The remaining notes are on the crystal's structure and ground state.", "Its volume ends 6% smaller than in the measured structure from which it began. The calculation leaves out thermal and zero-point expansion."]}, "run_times": {"this_property": ["r²SCAN single point, 2 runs (58 atoms): 9 s (18 k-points) and 32 s (72 k-points) on 16 vCPUs (Intel Xeon).", "r²SCAN single point with band energies, 3 runs (58 atoms, 18 k-points): from 18 s (bands at 61 k-points) to 33 s (bands at 79 k-points) on 16 vCPUs (Intel Xeon), summing to 70 s.", "r²SCAN+SOC single point with band energies (58 atoms, 18 k-points, with a search for the band edges over many further k-points): 20 s on 16 vCPUs (AMD EPYC).", "Together these used 35 vCPU-minutes."]}}